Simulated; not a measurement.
{"formula": "NbAsPCl13", "space_group": "Cmc2_1", "property": "band gap", "method": {"name": "HSE06, without phonons or spin–orbit coupling, but for the values that name the coupling", "program": "dft", "known_error": ""}, "notes": ["Coordinates of k are in the reciprocal axes of the conventional cell."], "values": {"band_gap_eV": 3.35, "gap_type": "direct", "valence_top_at": "zone-boundary point k = (0, 1, 0)", "conduction_bottom_at": "zone-boundary point k = (0, 1, 0)", "least_direct_gap_eV": 3.35, "band_gap_with_spin_orbit_eV": 3.32}, "structure": {"cell": {"a": 9.906, "b": 15.733, "c": 11.374}, "sites": [["Nb", "4a", 0, 0.2117, 0], ["As", "4a", 0, 0.4559, 0.1475], ["P", "4a", 0, 0.1336, 0.4655], ["Cl", "4a", 0, 0.0915, 0.1251], ["Cl", "4a", 0, 0.1323, 0.6366], ["Cl", "4a", 0, 0.251, 0.4118], ["Cl", "4a", 0, 0.3334, 0.88], ["Cl", "4a", 0, 0.4443, 0.3411], ["Cl", "8b", 0.1606, 0.0761, 0.4067], ["Cl", "8b", 0.1679, 0.454, 0.6328], ["Cl", "8b", 0.1693, 0.1492, 0.8842], ["Cl", "8b", 0.1695, 0.2749, 0.1213]], "relaxed_in": "r²SCAN+rVV10", "starting_structure": "a measured one from the Crystallography Open Database"}, "ground_state": {"method": "r²SCAN+rVV10", "program": "dft", "energy_above_hull_meV_per_atom": 6, "band_gap_eV": 2.63, "magnetic_order": "none"}, "notes_on_the_results": {"notes": ["The gap with spin–orbit coupling is HSE06's, less the 0.03 eV that the coupling takes from the gap in r²SCAN on this structure.", "The remaining notes are on the crystal's structure and ground state.", "Its volume ends 8% smaller than in the measured structure from which it began. The calculation leaves out thermal and zero-point expansion."]}, "run_times": {"this_property": ["HSE06 single point with band energies (32 atoms, 8 k-points, bands at 4 k-points): 61 s on 32 vCPUs (Intel Xeon).", "r²SCAN single point (32 atoms, 16 k-points): 33 s on 4 vCPUs (Intel Xeon).", "r²SCAN single point (32 atoms, 48 k-points): 23 s on 16 vCPUs (Intel Xeon).", "r²SCAN single point with band energies, 2 runs (32 atoms, 16 k-points): 38 s (bands at 20 k-points) and 45 s (bands at 36 k-points) on 16 vCPUs (Intel Xeon).", "r²SCAN+SOC single point with band energies (32 atoms, 16 k-points, with a search for the band edges over many further k-points): 4.0 min on 16 vCPUs (Intel Xeon).", "Together these used 2.1 vCPU-hours.", "Of these, the runs added for a study of the band edges with spin–orbit coupling (methods run: r²SCAN, r²SCAN+SOC) used 95 vCPU-minutes.", "A calculation may also rest on runs that weren't added for it."]}}